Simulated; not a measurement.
{"title": "He dissolved in Pd, between its sites and at its vacancies", "series": ["He in elemental metals, at vacancies", "He in elemental metals, between the sites", "Light impurities in Pd, at vacancies", "Light impurities in Pd, between the sites"], "method": "Plane-wave PAW DFT in VASP 6.6.1, in a neutral periodic cell of the ideal crystal, of fixed size, with no spin–orbit coupling. The supercells have no spin, though PBEsol tested the guest's main structures for a moment. The learned potentials PET-MAD-S 1.6 and PET-OMAD-S 1.0 proposed structures and shaped the optimiser's steps, and give none of the values. r²SCAN relaxed them with quicker settings: a coarse 2×2×2 k-mesh, a smearing of 0.2 eV, a cutoff of 400 eV, and softer PAW datasets, some with fewer semicore shells. Those also gave the guest's force constants, by central differences with the host held still. Its final energies are single points at 500 eV, with the recommended or harder datasets, on a 5×5×5 mesh in the coarse mesh's density (Harris's energy), extrapolated from a smearing of 0.1 eV to none. For those each structure was given any symmetry that it had within 0.1 Å, and stretched to those datasets' lattice, which was relaxed at 800 eV. r²SCAN+rVV10, PBEsol and RPBE gave single points at those structures on the coarse mesh, stretched to each one's own lattice (for r²SCAN+rVV10 only to first order, by the pressure), and take r²SCAN's correction for the mesh and its force constants. Each relaxed its own gases and elements.", "search": "Each potential relaxed the guest from starts all over the crystal and within 2.8 Å of each vacancy, and shook the lowest forms. r²SCAN screened the unlike low ones by single points, and relaxed the likeliest. A lower form can be missed, and the guest meets no other defect or guest. Twenty random cases were searched again, harder and from another seed but with the same potentials. They gave no lower interstitial, and one trap that was 0.04 eV lower. ", "definitions": "A solution energy is that of putting one guest atom in the crystal, in the lowest form found, and is positive where that costs energy. It's static unless it has the zero-point energies, of the guest and the gas alone. At a vacancy the guest may take the empty site or lie beside it, and the removed atom joins the host. A binding energy is that gained when an interstitial guest meets a vacancy that is already there. A solubility is the guests per host atom in equilibrium with 1 bar of each named gas, for an ideal gas and guests that don't meet. Above about −2 it only says how far the guest's activity must fall for the solution to be dilute, and any compound that the guest forms with the host would cap it. Values at a temperature count the guest's own harmonic vibrations and its equivalent places, but not the host's vibrations, expansion, melting or changes of phase, which can be worth a decade or two. A relaxation volume is the defect's swelling of the crystal at a fixed shape: the rise in the cell's pressure times its volume, over the bulk modulus for an even scaling of the perfect crystal. A free crystal's can differ much where the crystal is anisotropic or its atoms shift under pressure, and a small one even in sign. The strain energy is roughly what the even swelling would release, and hasn't been taken off.", "known_errors": "The main method was set against measurements of helium in metals, few of which are the metals of chips: 3 vacancies' binding or dissociation energies were off by 18% on average (0.52 eV, at worst 0.86, and 3 too high), and their changes between hosts by 21%, with the right sign in 3 of the 3 large ones. That had too few cases for a verdict. Any other quantity here is unchecked. In tests, a still finer mesh moved solution and binding energies by up to 0.07 eV (6%) in eight cases, harder datasets at 600 eV by up to 0.04 eV (1%) in six, and a self-consistent density moved five solution energies by up to 0.03 eV (1%). Seventeen metals' vacancies were within 3% of a second program's. The fine mesh's own correction can be 0.6 eV (20 to 60%), so the other methods, which borrow it, aren't wholly independent. The cell's size wasn't tested. Relaxation volumes come from the coarse mesh, and were up to 12% off for five interstitials, and probably about 20% for copper's vacancy, though one doubtful test gave 50%.", "doubts": ["With spin, r²SCAN makes this crystal ferromagnetic, though PBEsol doesn't. These runs leave that out."], "host": {"name": "Pd", "structure": "face-centred cubic", "space_group": "Fm-3m (225)", "r²SCAN lattice constants, Å": [3.915, 3.915, 3.915], "r²SCAN bulk modulus, under a uniform stretch with no relaxation, GPa": 184, "supercell": "108 sites, about 12 Å or more from their images"}, "forms": {"as an interstitial": {"solution energy, eV": {"from He gas": {"static": {"r²SCAN": 3.68, "r²SCAN+rVV10": 3.71, "PBEsol": 3.83, "RPBE": 3.71}, "with zero-point energies": {"r²SCAN": 3.77, "r²SCAN+rVV10": 3.8, "PBEsol": 3.91, "RPBE": 3.79}}}, "agreement": "r²SCAN, r²SCAN+rVV10, PBEsol and RPBE put the static solution energy from He gas from 3.68 to 3.83 eV, a spread of 4% of r²SCAN's value.", "log₁₀ of the solubility in this form": {"under He": {"100 °C": {"r²SCAN": -55.9, "r²SCAN+rVV10": -56.6, "PBEsol": -58.1, "RPBE": -56.5}, "400 °C": {"r²SCAN": -33.1, "r²SCAN+rVV10": -33.6, "PBEsol": -34.4, "RPBE": -33.5}, "800 °C": {"r²SCAN": -22.5, "r²SCAN+rVV10": -22.7, "PBEsol": -23.3, "RPBE": -22.7}}}, "r²SCAN's lowest form": {"form": "The guest lies 1.96 Å from the nearest site, which is one of Pd.", "guest's nearest atoms' distances, Å": {"Pd": [2.12, 2.12, 2.12, 2.12, 2.12, 2.12]}, "guest's Bader charge, e": -0.09, "guest's Bader volume, Å³": 3.5, "quanta of the guest's vibrations, meV": [57, 57, 57], "relaxation volume, Å³": 8.6, "strain energy of the fixed cell, eV": 0.03, "atoms around the guest (x y z from it, Å)": "Pd 0.00 0.00 -2.12; Pd 0.00 0.00 2.12; Pd -2.12 0.00 0.00; Pd 2.12 0.00 0.00; Pd 0.00 -2.12 0.00; Pd 0.00 2.12 0.00; Pd -1.96 -1.96 -1.96; Pd -1.96 1.96 -1.96; Pd 1.96 -1.96 -1.96; Pd 1.96 1.96 -1.96; Pd -1.96 -1.96 1.96; Pd -1.96 1.96 1.96; Pd 1.96 -1.96 1.96; Pd 1.96 1.96 1.96"}, "other low forms": [{"static energy over that form, eV": {"r²SCAN": 0.09, "r²SCAN+rVV10": 0.12, "PBEsol": 0.11, "RPBE": 0.12}, "in r²SCAN": {"form": "The guest lies 1.61 Å from the nearest site, which is one of Pd.", "guest's nearest atoms' distances, Å": {"Pd": [1.89, 1.89, 2.01, 2.01]}, "guest's Bader charge, e": -0.07, "guest's Bader volume, Å³": 3.6, "quanta of the guest's vibrations, meV": [41, 47, 63], "relaxation volume, Å³": 10.4, "strain energy of the fixed cell, eV": 0.04, "atoms around the guest (x y z from it, Å)": "Pd 1.15 -1.15 -0.96; Pd -1.15 1.15 -0.96; Pd 1.09 1.09 1.28; Pd -1.09 -1.09 1.28; Pd 0.98 0.98 -2.78; Pd -0.98 -0.98 -2.78; Pd -2.94 -0.98 -0.82; Pd 2.94 0.97 -0.82; Pd 0.97 2.94 -0.82; Pd -0.98 -2.94 -0.82; Pd -2.95 0.99 1.14; Pd 2.95 -0.99 1.14; Pd 0.99 -2.95 1.14; Pd -0.99 2.95 1.14; Pd 0.99 -0.99 3.10; Pd -0.99 0.99 3.10"}}, {"static energy over that form, eV": {"r²SCAN": 0.1, "r²SCAN+rVV10": 0.13, "PBEsol": 0.12, "RPBE": 0.12}, "in r²SCAN": {"form": "The guest lies 1.42 Å from the nearest site, which is one of Pd.", "guest's nearest atoms' distances, Å": {"Pd": [1.78, 1.78, 2.21]}, "guest's Bader charge, e": -0.06, "guest's Bader volume, Å³": 3.6, "quanta of the guest's vibrations, meV": [33, 41, 107], "relaxation volume, Å³": 10.3, "strain energy of the fixed cell, eV": 0.04, "atoms around the guest (x y z from it, Å)": "Pd 1.06 -1.41 -0.27; Pd -1.41 1.06 -0.27; Pd 0.87 0.87 1.84; Pd -1.15 -1.15 1.78; Pd 0.83 0.83 -2.22; Pd -1.12 -1.12 -2.19; Pd 2.78 0.81 -0.23; Pd 0.81 2.78 -0.23; Pd -3.09 -1.12 -0.23; Pd -1.12 -3.09 -0.23"}}]}, "at a vacancy": {"lone vacancy's formation energy, eV": {"r²SCAN": 1.2, "r²SCAN+rVV10": 1.35, "PBEsol": 1.44, "RPBE": 1.02}, "solution energy, with the making of the vacancy, eV": {"from He gas": {"static": {"r²SCAN": 2.27, "r²SCAN+rVV10": 2.4, "PBEsol": 2.55, "RPBE": 2.19}, "with zero-point energies": {"r²SCAN": 2.34, "r²SCAN+rVV10": 2.46, "PBEsol": 2.62, "RPBE": 2.26}}}, "binding energy, eV": {"static": {"r²SCAN": 2.61, "r²SCAN+rVV10": 2.66, "PBEsol": 2.71, "RPBE": 2.54}, "with zero-point energies": {"r²SCAN": 2.63, "r²SCAN+rVV10": 2.68, "PBEsol": 2.73, "RPBE": 2.56}}, "agreement": "r²SCAN, r²SCAN+rVV10, PBEsol and RPBE put the static binding energy from 2.54 to 2.71 eV, a spread of 7% of r²SCAN's value.", "log₁₀ of the vacancies per host atom that would trap half of the guests": {"100 °C": {"r²SCAN": -35.2, "r²SCAN+rVV10": -36.2, "PBEsol": -36.8, "RPBE": -34.4}, "400 °C": {"r²SCAN": -19.0, "r²SCAN+rVV10": -19.6, "PBEsol": -19.9, "RPBE": -18.6}, "800 °C": {"r²SCAN": -11.5, "r²SCAN+rVV10": -11.9, "PBEsol": -12.1, "RPBE": -11.3}}, "log₁₀ of the solubility in this form, with vacancies in equilibrium": {"under He": {"100 °C": {"r²SCAN": -36.9, "r²SCAN+rVV10": -38.6, "PBEsol": -40.8, "RPBE": -35.9}, "400 °C": {"r²SCAN": -23.1, "r²SCAN+rVV10": -24.0, "PBEsol": -25.2, "RPBE": -22.5}, "800 °C": {"r²SCAN": -16.6, "r²SCAN+rVV10": -17.2, "PBEsol": -17.9, "RPBE": -16.2}}}, "in r²SCAN": {"form": "The guest is on a site of Pd, 0.0 Å from its centre.", "guest's nearest atoms' distances, Å": {"Pd": [2.75, 2.75, 2.75, 2.75, 2.75, 2.75, 2.75, 2.75, 2.75, 2.75, 2.75, 2.75]}, "guest's Bader charge, e": -0.07, "guest's Bader volume, Å³": 5.8, "quanta of the guest's vibrations, meV": [44, 44, 44], "relaxation volume, Å³": -2.2, "strain energy of the fixed cell, eV": 0.0, "atoms around the guest (x y z from it, Å)": "Pd -1.94 -1.94 0.00; Pd -1.94 1.94 0.00; Pd 1.94 -1.94 0.00; Pd 1.94 1.94 0.00; Pd 0.00 -1.94 -1.94; Pd 0.00 1.94 -1.94; Pd -1.94 0.00 -1.94; Pd 1.94 0.00 -1.94; Pd 0.00 -1.94 1.94; Pd 0.00 1.94 1.94; Pd -1.94 0.00 1.94; Pd 1.94 0.00 1.94"}}}, "run_times": ["a perfect crystal, relaxed in r²SCAN in VASP, 3 runs (1 atoms): 55 to 82 s each on 32 vCPUs (AMD EPYC).", "a perfect crystal, relaxed in PBEsol in VASP, 2 runs (1 atoms): 44 to 87 s each on 32 vCPUs (AMD EPYC).", "a perfect crystal, relaxed in RPBE in VASP, 2 runs (1 atoms): 51 to 67 s each on 32 vCPUs (AMD EPYC).", "a perfect crystal, relaxed in r²SCAN+rVV10 in VASP, 2 runs (1 atoms): 38 to 64 s each on 32 vCPUs (AMD EPYC).", "a reference gas, relaxed in r²SCAN in VASP, with its vibrations (1 atoms): 48 s on 16 vCPUs (AMD EPYC).", "a reference gas, relaxed in PBEsol in VASP, with its vibrations (1 atoms): 33 s on 16 vCPUs (AMD EPYC).", "a reference gas, relaxed in RPBE in VASP, with its vibrations (1 atoms): 43 s on 16 vCPUs (AMD EPYC).", "a reference gas, relaxed in r²SCAN+rVV10 in VASP, with its vibrations (1 atoms): 65 s on 16 vCPUs (AMD EPYC).", "single points in r²SCAN and r²SCAN+rVV10 in VASP, with Bader charges by critic2, and r²SCAN's levels on the fine mesh, 8 runs (107 to 109 atoms): 2,719 to 9,185 s each on 32 vCPUs (AMD EPYC, Intel Xeon).", "a PBEsol single point in VASP, on the coarse mesh, 8 runs (107 to 109 atoms): 579 to 1,212 s each on 16 vCPUs (AMD EPYC, Intel Xeon).", "a RPBE single point in VASP, on the coarse mesh, 8 runs (107 to 109 atoms): 672 to 1,295 s each on 16 vCPUs (AMD EPYC, Intel Xeon).", "a search for forms and paths with the learned potential PET-MAD-S 1.6, which only proposes structures (109 atoms): 286 s on 8 vCPUs (Intel Xeon).", "a search for forms and paths with the learned potential PET-OMAD-S 1.0, which only proposes structures (109 atoms): 499 s on 8 vCPUs (Intel Xeon).", "the choice of the next runs, with any further paths from the learned potential PET-MAD-S 1.6, 6 runs: 2 to 60 s each on 4 vCPUs (AMD EPYC, Intel Xeon).", "a r²SCAN single point in VASP, to screen a proposed structure, 11 runs (109 atoms): 814 to 1,522 s each on 16 vCPUs (AMD EPYC, Intel Xeon).", "a r²SCAN relaxation in VASP, with the guest's force constants, 8 runs (108 to 109 atoms): 2,074 to 6,581 s each on 32 vCPUs (AMD EPYC, Intel Xeon).", "a r²SCAN search for a saddle in VASP, with the guest's force constants and a descent to its ends, 6 runs (109 atoms): 1,425 to 12,029 s each on 32 vCPUs (AMD EPYC).", "PBEsol single points in VASP, with and without spin, 3 runs (108 to 109 atoms): 1,827 to 3,447 s each on 16 vCPUs (AMD EPYC).", "a search for single sites' forms with the learned potential PET-MAD-S 1.6, which only proposes structures (107 atoms): 170 s on 4 vCPUs (AMD EPYC).", "a search for single sites' forms with the learned potential PET-OMat-S 1.0, which only proposes structures (107 atoms): 77 s on 4 vCPUs (AMD EPYC).", "a r²SCAN relaxation in VASP (107 atoms): 1,907 s on 32 vCPUs (AMD EPYC).", "a search for the guest's forms at a vacancy with the learned potential PET-MAD-S 1.6, which only proposes structures (108 atoms): 144 s on 8 vCPUs (Intel Xeon).", "a search for the guest's forms at a vacancy with the learned potential PET-OMAD-S 1.0, which only proposes structures (108 atoms): 83 s on 8 vCPUs (Intel Xeon)."]}